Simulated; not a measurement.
{"formula": "La4Fe", "space_group": "Fdd2", "property": "electric field gradients and quadrupole couplings", "method": {"name": "r²SCAN", "program": "dft", "known_error": "These runs use the DFT code's usual PAW data, as the ground state did."}, "notes": ["The gradients are for atoms at rest. Vzz is the tensor's principal value of largest size. A coupling is the size of eQVzz/h, for the isotope's tabulated quadrupole moment Q (Stone, IAEA, INDC(NDS)-0833, 2021). A site's number counts its element's sites in the structure's order.", "The gradients are those of the magnetic state, whose order, uneven filling of the orbitals or slight distortion can give a site a gradient or an asymmetry that the structure's symmetry forbids. Where it makes a site's atoms differ, the largest is given. An NQR line leaves out the hyperfine field of that order, which would split it."], "caution": "Some of these results are doubtful; see the notes after them.", "structure": {"cell": {"a": 13.012, "b": 13.633, "c": 7.788}, "sites": [["La", "16b", 0.103, 0.0784, 0], ["La", "16b", 0.1143, 0.0771, 0.5151], ["Fe", "8a", 0, 0, 0.6948]], "relaxed_in": "r²SCAN", "starting_structure": "a calculated one from the Alexandria database"}, "values": {"sites": {"La1": {"Vzz_1e21_V_per_m2": -3.06, "asymmetry": 0.61, "Vzz_axis": "towards a neighbouring Fe", "isotope": "139La", "quadrupole_coupling_size_MHz": 15.3, "highest_NQR_line_MHz": 3.14}, "La2": {"Vzz_1e21_V_per_m2": 15.7, "asymmetry": 0.41, "Vzz_axis": "towards a neighbouring Fe", "isotope": "139La", "quadrupole_coupling_size_MHz": 78.3, "highest_NQR_line_MHz": 16.5}, "Fe": {"Vzz_1e21_V_per_m2": -10.4, "asymmetry": 0.48}}}, "ground_state": {"method": "r²SCAN", "program": "dft", "energy_above_hull_meV_per_atom": null, "magnetic_order": "ferromagnetic"}, "notes_on_the_results": {"notes": ["At Fe, a coarser mesh of k-points may change the gradient by up to a quarter, or by 0.04 × 10²¹ V/m² where it is small.", "The remaining notes are on the crystal's structure and ground state.", "DFT often gives a metal weak moments that the real one lacks, so this one's may not be real.", "We don't give the energy above the hull, which is in doubt."]}, "run_times": {"this_property": ["r²SCAN single point with electric field gradients (10 atoms, 1,215 k-points, spin-polarised): 16 min on 16 vCPUs (Intel Xeon).", "r²SCAN single point with electric field gradients on a coarser k-mesh as a check (10 atoms, 576 k-points, spin-polarised): 8.7 min on 16 vCPUs (Intel Xeon).", "Together these used 6.5 vCPU-hours."]}}